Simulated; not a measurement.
{"step": "Si• + H₂S → Si–SH + H", "site": "a dangling bond on Si, backed by two O and one Si", "place": "1.4 Å into the amorphous SiO₂ from interface 1, strained Si₀.₇₅Ge₀.₂₅(110) under SiO₂", "stack": "SiO₂ on strained Si₀.₇₅Ge₀.₂₅(110)", "series": ["a molecule that passivates one dangling bond and frees an H atom (at H123, a dangling bond on Si, backed by two O and one Si) in a stack of SiO₂ on strained Si₀.₇₅Ge₀.₂₅(110), by the molecule", "the step X• + H₂S → X–SH + H (X is the site's own atom), at the dangling bonds in a stack of SiO₂ on strained Si₀.₇₅Ge₀.₂₅(110)", "X• + H₂S → X–SH + H (X is the site's own atom), at the dangling bond that H123 leaves in a stack of SiO₂ on Si(110), and in stacks of the same bonding, by the channel's share of Ge"], "model": "The clean cell has 231 atoms and is 10.9 × 11.5 Å in the plane. It repeats 19 Å of Si₀.₇₅Ge₀.₂₅ and 12 Å of amorphous SiO₂, with no vacuum. In the plane the Si₀.₇₅Ge₀.₂₅ has r²SCAN's lattice constant of Si (a = 5.444 Å). The alloy has its share of Ge in each plane, at random, but its atoms that bond to the film's anions are all Si, and so are those that bear H. Its band edges are those of a 16-atom cell, which in r²SCAN lay within 0.06 eV (about 10% of the gap) of the mean of six random 64-atom ones. The film is one small, fully bonded network of about 2.3 g/cm³, which stands in for the glass. The channel's atoms with one, two and three bonds to O number 10, 1 and 0 at interface 1, and 10, 0 and 0 at interface 2. The cell has the bonds of a model of SiO₂ on Si(110). That is one of 48 networks that were annealed by switching bonds under a model of springs, with six H atoms on chosen sorts of site. The learned potential PET-MAD relaxed the lowest, and r²SCAN chose among eight for a low energy, a clean gap, a small field in the channel and a usual density. The cell was aged until 47 anneals and pushes with PET-MAD proposed nothing that r²SCAN put 0.01 eV lower. r²SCAN then relaxed its atoms and its period. A real interface has many local structures, and this is only one.", "method": "Plane-wave PAW DFT in our DFT code, with waves that fade out about a cutoff of 510 eV and end at 561, the one k-point (¼, ¼, ¼) and 0.01 eV of Gaussian smearing. A model of springs sketched routes for this step, with its possible partners and the sides from which they meet. PET-MAD and another learned potential followed those, and proposed 8 routes. The meta-GGA r²SCAN took a single point at each one's top, and relaxed the ends of each, with all atoms free in a fixed lattice. It ran a climbing-image nudged elastic band of five inner images on 3 of them, and the one with about the lowest top is given, with a preference for the named bonds and for low ends. That path dipped under an end, so it was run again from the dip. The screened hybrid HSE06 then relaxed that route's ends and band again. The values in the double range-separated hybrid HISS and the long-range corrected hybrid LC-ωPBE are single points on HSE06's structures. The values in r²SCAN+rVV10 and the GGA RPBE are single points on r²SCAN's structures. The periodic images of each stage's fitted dipole are removed by this study's own model of layered dielectrics. Every functional's start, top and end were solved with a search for lower electronic states. This is one step at one site of one model, and another mechanism can be lower. The energies have no vibrations, tunnelling or temperature.", "known_errors": "Against 10 measured activation energies of H₂'s reaction with dangling bonds and of the H's loss, with zero-point terms, HSE06 was 0.35 eV off on average (16% of their size). That missed our marks, but beat predicting no change between like cases. The others' mean misses were: HISS 0.36 eV (17%), r²SCAN 0.39 eV (18%). At the Si and Ge of a channel, its barriers counted from H₂ in the gas were on average 0.33 eV too low (21%), and its energies to free an H atom 0.48 eV too high (18%). Some of the measured barriers count from H₂ dissolved in the oxide, which could move that first error by 0.1 eV (6%) either way. Those are all in Si, SiGe, SiC or SiO₂, and no other material's, passivant's or step's energy was checked. In 162 cases drawn at random, a wider search from another seed found a top over 0.1 eV lower in r²SCAN for 11, by up to 1.05 eV (65% of its barrier). In 124 cases, VASP's r²SCAN barrier on the same structures differed by 0.01 eV on average (0.9%). A site alone was relaxed once from the clean stack's structure, with no search for lower forms. ", "notes": ["In HSE06 and r²SCAN the step between the relaxed ends differs from its name, as Si113–Si122 also breaks.", "In HSE06 and r²SCAN the H that is given off ends bonded to Si122, and not as a free atom.", "In HSE06 the program warned that an end may lie above its minimum, which would make the barrier from it too low.", "In HSE06 the path passes a well of at least 0.24 eV, so it is more than one step, and only one of its tops was climbed.", "In HSE06 the path dips at least 0.24 eV under its start on that side of the top, so the barrier from that dip is higher.", "In r²SCAN an atom over 5 Å away moves by over 0.4 Å between the ends, so the energies may include a change in the stack itself."], "conventions": "The reaction energy is the end's less the start's. Each is this route's own local minimum, with the reactants or the products side by side, and their lowest form can lie well under it. Atoms keep their numbers in the clean stack, but for added ones and the site's own H, which follow those, and z runs across the layers. Each near atom is given in one periodic image, so a bond may cross the cell's edge. An IAO charge is an atom's charge in our DFT code's intrinsic atomic orbitals.", "bonds_in_HSE06": {"broken": ["Si113–Si122", "S232–H234"], "formed": ["Si122–S232", "Si122–H234"]}, "barrier_eV": {"HSE06": 0.23, "HISS": 0.3, "LC-ωPBE": 0.36, "r²SCAN": 0.2, "r²SCAN+rVV10": 0.2, "RPBE": 0.13}, "reverse_barrier_eV": {"HSE06": 1.53, "HISS": 1.67, "LC-ωPBE": 1.73, "r²SCAN": 1.54, "r²SCAN+rVV10": 1.53, "RPBE": 1.42}, "reaction_energy_eV": {"HSE06": -1.3, "HISS": -1.37, "LC-ωPBE": -1.37, "r²SCAN": -1.33, "r²SCAN+rVV10": -1.33, "RPBE": -1.29}, "eV over the neutral dangling bond alone and H₂S in the gas": {"start": {"HSE06": 0.83, "HISS": 0.71, "LC-ωPBE": 0.74, "r²SCAN": 0.58, "r²SCAN+rVV10": 0.27, "RPBE": 1.58}, "top": {"HSE06": 1.06, "HISS": 1.01, "LC-ωPBE": 1.1, "r²SCAN": 0.78, "r²SCAN+rVV10": 0.47, "RPBE": 1.72}, "end": {"HSE06": -0.47, "HISS": -0.66, "LC-ωPBE": -0.63, "r²SCAN": -0.75, "r²SCAN+rVV10": -1.07, "RPBE": 0.3}}, "agreement_of_the_functionals": {"spread_of_the_barrier": "0.23 eV, or 100% of HSE06's barrier", "all_give_the_reaction_energy_one_sign": true}, "paths": {"HSE06": {"distance_along_it_angstrom": [0.0, 1.47, 2.77, 4.51, 5.85, 7.02, 8.37], "uncorrected_energy_eV": [0.0, -0.07, -0.24, 0.1, 0.23, -0.72, -1.3], "lengths_angstrom": {"Si113–Si122": [2.3, 2.35, 2.37, 2.34, 2.34, 2.81, 3.26], "Si122–S232": [3.2, 2.72, 2.51, 2.74, 2.75, 2.11, 2.08], "Si122–H234": [2.23, 2.86, 3.06, 2.59, 1.65, 1.48, 1.47], "S232–H234": [1.35, 1.34, 1.34, 1.33, 1.62, 2.61, 3.02]}}, "r²SCAN": {"distance_along_it_angstrom": [0.0, 0.87, 2.0, 3.02, 3.9, 5.14, 6.44], "uncorrected_energy_eV": [0.0, 0.02, 0.11, 0.13, 0.2, -1.02, -1.33], "lengths_angstrom": {"Si113–Si122": [2.3, 2.31, 2.31, 2.31, 2.34, 2.98, 3.27], "Si122–S232": [3.19, 3.15, 3.05, 2.99, 2.76, 2.09, 2.08], "Si122–H234": [2.17, 2.22, 2.21, 2.08, 1.64, 1.47, 1.47], "S232–H234": [1.36, 1.36, 1.36, 1.38, 1.64, 2.75, 3.03]}}}, "hydrogen's_vibrations_in_r²SCAN": {"moving_atoms_with_all_others_held": ["H234"], "harmonic_modes_per_cm": {"start": [460, 990, 2328], "top": ["626i", 949, 1399], "end": [790, 877, 2231]}, "zero_point_energy_to_add_eV": {"barrier": {"H": -0.089, "D": -0.063}, "reverse_barrier": {"H": -0.096, "D": -0.068}, "reaction_energy": {"H": 0.007, "D": 0.005}}}, "rates": {"about": "Estimates as (kT/h) exp(−barrier/kT), with any zero-point term above, and with no entropy or tunnelling. They are for atoms that already lie as at that end, so the supply of a reactant isn't in them. A barrier under 0.15 eV has none, nor has a path with no top between its ends, or an end that is held or that lies over a dip. The isotope ratio is from the harmonic partition functions of the modes above. An error of 0.1 eV is a factor of 18 at 125 °C, and of 6 at 400 °C.", "reverse at 125 °C": {"log10_per_second": {"HSE06": -5.2, "HISS": -7.0, "LC-ωPBE": -7.8, "r²SCAN": -5.4, "r²SCAN+rVV10": -5.2, "RPBE": -3.8}, "spread_in_decades": 4.0, "rate_over_that_with_D_for_every_moving_H": 2.4}, "reverse at 400 °C": {"log10_per_second": {"HSE06": 2.4, "HISS": 1.4, "LC-ωPBE": 0.9, "r²SCAN": 2.3, "r²SCAN+rVV10": 2.4, "RPBE": 3.2}, "spread_in_decades": 2.3, "rate_over_that_with_D_for_every_moving_H": 1.8}}, "electrons_in_HSE06": {"gap of Si₀.₇₅Ge₀.₂₅, eV": 0.9, "start": {"iao_charges": {"S232": -0.11, "H233": 0.12, "H234": 0.07, "Si122": 1.0}, "hirshfeld_spins": {"Si122": 0.51, "Si113": 0.12}, "localised orbitals over the valence edge of Si₀.₇₅Ge₀.₂₅": [{"eV": -1.99, "spin": "down", "filling": 1.0, "largest_shares": {"S232": 0.4}}, {"eV": -0.22, "spin": "up", "filling": 1.0, "largest_shares": {"Si122": 0.33, "Si113": 0.13, "H234": 0.08, "O228": 0.05}}]}, "top": {"iao_charges": {"S232": -0.15, "H233": 0.12, "H234": -0.01, "Si122": 1.13}, "hirshfeld_spins": {"S232": 0.41, "Si122": 0.25, "Si113": 0.09, "H234": 0.07}, "localised orbitals over the valence edge of Si₀.₇₅Ge₀.₂₅": [{"eV": -1.57, "spin": "down", "filling": 1.0, "largest_shares": {"S232": 0.25}}, {"eV": -0.19, "spin": "up", "filling": 1.0, "largest_shares": {"S232": 0.26, "H234": 0.17, "Si122": 0.14, "Si113": 0.11}}]}, "end": {"iao_charges": {"S232": -0.31, "H233": 0.14, "H234": -0.17, "Si122": 1.29}, "hirshfeld_spins": {"Si113": 0.52}, "localised orbitals over the valence edge of Si₀.₇₅Ge₀.₂₅": [{"eV": -1.87, "spin": "down", "filling": 1.0, "largest_shares": {"S232": 0.39}}, {"eV": -0.09, "spin": "up", "filling": 1.0, "largest_shares": {"Si113": 0.34}}]}}, "ends_in_HSE06": {"start": [{"atom": "S232", "bonds_angstrom": {"H233": 1.336, "H234": 1.353}, "bond_angles_degrees": [91.5]}, {"atom": "H233", "bonds_angstrom": {"S232": 1.336}}, {"atom": "H234", "bonds_angstrom": {"S232": 1.353}}, {"atom": "Si122", "bonds_angstrom": {"O189": 1.617, "O228": 1.624, "Si113": 2.302}, "bond_angles_degrees": [110.1, 112.8, 113.7]}], "end": [{"atom": "S232", "bonds_angstrom": {"H233": 1.342, "Si122": 2.081}, "bond_angles_degrees": [95.0]}, {"atom": "H233", "bonds_angstrom": {"S232": 1.342}}, {"atom": "H234", "bonds_angstrom": {"Si122": 1.471}}, {"atom": "Si122", "bonds_angstrom": {"H234": 1.471, "O228": 1.623, "O189": 1.624, "S232": 2.081}, "bond_angles_degrees": [102.9, 105.7, 107.2, 110.8, 114.9, 115.6]}]}, "near_atoms_in_HSE06_angstrom": {"start": {"H234": [0.36, -0.18, 0.75], "S232": [1.18, -0.63, 1.73], "Si122": [0.89, -0.16, -1.42], "H233": [2.21, 0.05, 1.24], "O189": [1.65, -1.54, -1.09], "O228": [1.72, 1.15, -0.94], "O202": [-1.28, -1.95, 1.17], "O163": [-1.97, 0.75, 1.87], "Si130": [-2.33, -0.84, 1.72], "O193": [-1.8, 2.01, -2.25], "Si113": [0.28, -0.1, -3.64], "O175": [-3.47, -0.87, 0.56], "Si154": [2.36, 2.61, -1.24], "O205": [-1.69, -2.62, -2.43], "Si157": [2.53, -2.83, -1.45], "O222": [2.48, 3.34, 0.18], "Si118": [-0.93, 1.9, -3.64], "O128": [1.38, 2.09, 3.23], "Si117": [-0.79, -2.18, -3.75], "O160": [3.78, 1.3, 2.29], "O225": [-0.07, -1.0, 4.48], "H129": [1.05, 1.24, 2.86], "O178": [2.55, -1.22, 4.18], "Si140": [2.97, 2.3, 3.28], "O171": [5.13, 0.24, 0.28], "Si150": [4.98, 0.32, 1.89], "O165": [4.6, -1.16, 2.46]}, "top, those over 0.1 Å from the start": {"H234": [0.0, 0.0, 0.0], "S232": [0.77, 0.06, 1.42], "Si122": [0.99, -0.15, -1.32], "H233": [0.71, 1.39, 1.3], "O189": [1.62, -1.6, -0.97], "O228": [1.95, 1.13, -1.16], "O163": [-2.09, 0.81, 1.86], "Si113": [0.28, -0.14, -3.54], "Si154": [2.45, 2.64, -1.3], "O128": [1.4, 2.21, 3.48], "O160": [3.66, 1.25, 2.33], "H129": [1.03, 1.62, 4.13], "O178": [2.5, -1.28, 4.11]}, "end, those over 0.1 Å from the start": {"H234": [-0.57, -0.11, -0.84], "S232": [1.29, -0.38, 1.53], "Si122": [0.86, -0.18, -0.5], "H233": [1.0, 0.89, 1.84], "O189": [1.44, -1.56, -1.14], "O228": [1.52, 1.18, -1.1], "Si157": [2.44, -2.77, -1.45], "O128": [1.5, 2.18, 3.45], "H129": [1.18, 1.68, 4.2], "O178": [2.51, -1.32, 4.17], "Si140": [3.1, 2.39, 3.35]}}, "other_routes_in_r²SCAN": ["Its top lies 0.01 eV over the given one's, and in it Si122–S232 doesn't change as named.", "Its top lies 0.12 eV over the given one's, and in it Si122–S232 doesn't change as named.", "Its end relaxed to quite another structure."], "run_times": ["r²SCAN relaxation in our DFT code (231 atoms): 51 s on 16 vCPUs (AMD EPYC).", "r²SCAN single point with a search for lower states in our DFT code, 2 runs (230 to 231 atoms): 155 to 397 s each on 16 vCPUs (AMD EPYC, Intel Xeon).", "sketches of the reaction's routes from a model of springs: 4 s on 2 vCPUs (AMD EPYC).", "searches for saddles and their ends with a learned potential, and not DFT (233 atoms): 155 s on one shared H100.", "r²SCAN single point in our DFT code, 8 runs (233 atoms): 81 to 231 s each on 16 vCPUs (AMD EPYC, Intel Xeon).", "r²SCAN relaxation of a reaction's end in our DFT code, 19 runs (230 to 233 atoms): 114 to 1,031 s each on 16 vCPUs (AMD EPYC, AMD EPYC 9755, Intel Xeon).", "search of the reaction's routes with the learned potential PET-MAD (233 atoms): 1,094 s on 16 vCPUs (AMD EPYC).", "r²SCAN elastic band in our DFT code, 4 runs (233 atoms): 1,132 to 2,255 s each on 32 vCPUs (AMD EPYC, Intel Xeon).", "r²SCAN single point with a search for lower states in our DFT code, 3 runs (233 atoms): 13 to 19 s each on one H100.", "HSE06 relaxation in our DFT code (231 atoms): 279 s on 16 vCPUs (AMD EPYC).", "HSE06 single point with a search for lower states in our DFT code, 2 runs (230 to 231 atoms): 31 to 38 s each on one H200.", "HSE06 relaxation of a reaction's end in our DFT code (233 atoms): 23 s on one H100.", "HSE06 relaxation of a reaction's end in our DFT code (233 atoms): 914 s on 16 vCPUs (Intel Xeon).", "HSE06 elastic band in our DFT code (233 atoms): 9,831 s on 32 vCPUs (Intel Xeon).", "HSE06 single point with a search for lower states in our DFT code, 3 runs (233 atoms): 37 to 48 s each on one H100.", "HSE06 relaxation of a reaction's end in our DFT code (230 atoms): 17 s on one H200.", "HISS single point with a search for lower states in our DFT code, 3 runs (233 atoms): 48 to 62 s each on one H100.", "HISS single point with a search for lower states in our DFT code, 2 runs (230 to 231 atoms): 48 to 55 s each on one H200.", "RPBE single point with a search for lower states in our DFT code, 3 runs (233 atoms): 12 to 16 s each on one H100.", "RPBE single point with a search for lower states in our DFT code, 2 runs (230 to 231 atoms): 116 to 192 s each on 16 vCPUs (AMD EPYC).", "r²SCAN+rVV10 single point with a search for lower states in our DFT code, 3 runs (233 atoms): 14 to 20 s each on one H100.", "r²SCAN+rVV10 single point with a search for lower states in our DFT code, 2 runs (230 to 231 atoms): 125 to 312 s each on 16 vCPUs (AMD EPYC, Intel Xeon).", "LC-ωPBE single point with a search for lower states in our DFT code, 3 runs (233 atoms): 72 to 102 s each on one H100.", "LC-ωPBE single point with a search for lower states in our DFT code, 2 runs (230 to 231 atoms): 74 to 93 s each on one H200.", "r²SCAN displacements of hydrogen in our DFT code, 3 runs (233 atoms): 405 to 483 s each on 16 vCPUs (AMD EPYC, Intel Xeon 6975P-C)."]}